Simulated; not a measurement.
{"formula": "SrGa2As2O7", "space_group": "R32", "property": "electric field gradients and quadrupole couplings", "method": {"name": "r²SCAN", "program": "dft", "known_error": "In our tests on 74 crystals, 83 quadrupole couplings of various elements lay typically 10% from the measured ones, and within 25% four times in five, though small ones can be far off."}, "notes": ["The gradients are for atoms at rest. Vzz is the tensor's principal value of largest size. A coupling is the size of eQVzz/h, for the isotope's tabulated quadrupole moment Q (Stone, IAEA, INDC(NDS)-0833, 2021). A site's number counts its element's sites in the structure's order.", "The remaining notes are on the crystal's structure and ground state.", "The gap in r²SCAN is typically 20 to 30% too narrow, by our tests."], "caution": "Some of these results are doubtful; see the notes after them.", "values": {"sites": {"Sr": {"Vzz_1e21_V_per_m2": -3.25, "asymmetry": 0.0, "isotope": "87Sr", "quadrupole_coupling_size_MHz": 24.0, "highest_NQR_line_MHz": 3.99}, "Ga": {"Vzz_1e21_V_per_m2": -3.94, "asymmetry": 0.0, "isotope": "69Ga", "quadrupole_coupling_size_MHz": 16.3, "highest_NQR_line_MHz": 8.14}, "As": {"Vzz_1e21_V_per_m2": -25.9, "asymmetry": 0.0, "Vzz_axis": "along c", "isotope": "75As", "quadrupole_coupling_size_MHz": 195, "highest_NQR_line_MHz": 97.3}, "O1": {"Vzz_1e21_V_per_m2": 11.5, "asymmetry": 0.0, "isotope": "17O", "quadrupole_coupling_size_MHz": 7.13, "highest_NQR_line_MHz": 2.14}, "O2": {"Vzz_1e21_V_per_m2": 8.57, "asymmetry": 0.89, "isotope": "17O", "quadrupole_coupling_size_MHz": 5.3, "highest_NQR_line_MHz": 1.43}}}, "structure": {"cell": {"a": 5.26, "c": 24.33}, "sites": [["Sr", "3a", 0, 0, 0], ["Ga", "6c", 0, 0, 0.4275], ["As", "6c", 0, 0, 0.231], ["O", "3b", 0, 0, 0.5], ["O", "18f", 0.0209, 0.4006, 0.9353]], "relaxed_in": "r²SCAN", "starting_structure": "a calculated one from the Open Quantum Materials Database"}, "ground_state": {"method": "r²SCAN", "program": "dft", "energy_above_hull_meV_per_atom": 10, "magnetic_order": "none"}, "notes_on_the_results": {"notes": ["By Löwdin's projections, As's p orbital along the axis of Vzz holds 0.99 electrons, and the two across it 0.57 each on average. These counts move charge from anions to cations, so they compare only between sites with like neighbours, and to about 0.03 electron. In our tests such counts followed large changes of a gradient, but not always those of about 10%.", "Where the asymmetry is near 1, Vzz's sign and axis say little."]}, "run_times": {"this_property": ["r²SCAN single point with electric field gradients (12 atoms, 196 k-points): 13 s on 4 vCPUs (AMD EPYC).", "r²SCAN single point (12 atoms, 196 k-points): 17 s on 4 vCPUs (AMD EPYC).", "Together these used 2.0 vCPU-minutes."]}}